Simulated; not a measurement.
{"compound": "Pb(C11H21Si2)2", "formula": "C22H42PbSi4", "g_per_mol": 626.1, "ligands_with_charges_guessed_from_their_bond_lengths": {"C11H21Si2": "C[Si](C)(C)c1cc[c-]([Si](C)(C)C)c1, bound by 5 C"}, "crystal": "The start is a measured structure (at 173 K, Coles et al., 2012, doi:10.1021/om2009364; COD 4077886). As it's used here, it's in P2_1/c and is made of molecules, with 4 C22H42PbSi4 in a primitive cell.", "method": "Plane-wave PAW DFT in VASP 6.6.1, at 520 eV, without spin–orbit coupling. rev-vdW-DF2 relaxed the crystal, with its cell and in its starting symmetry unless a mode at Γ proved clearly unstable, and the free molecule. r²SCAN-D4, r²SCAN+rVV10 and, in all but the dearest crystals, PBE0-D4 are single points on those structures. The compound is taken to stay this crystal and to evaporate whole: melting, other crystal forms, the loss of a ligand and decomposition weren't calculated, so a value doesn't show that it can be sublimed. Each molecule is in a cube that keeps it over 9 Å from its images, with a dipole correction. The crystal's k-mesh is 2×2×1 for its energies, in a primitive cell of 10.9×12.7×21.0 Å, and repeats over at least 10.5 Å for its relaxation. PBE0's exact exchange is cut off at 7 Å in both phases. No larger or smaller molecule was tried in the vapour. Its vibrations weren't calculated, so it has no vapour pressure, and the crystal's stability is untested.", "known_errors": ["In a check against measurements, rev-vdW-DF2 met our marks for enthalpies and temperatures, but missed our mark for changes between like compounds. They're mostly halides, carbonyls, cyclopentadienyls and β-diketonates, with no amide or alkoxide. Some vibrations, single points and gases' shapes were redone after its first scores.", "On 69 measured crystals the enthalpy's mean error was 13% in rev-vdW-DF2, 13% in r²SCAN-D4, 19% in r²SCAN+rVV10 and 11% in PBE0-D4, with biases of +8%, +3%, +17% and +3%. Part of that is the measurements', as two of one compound differ by 13% on average, in the 39 that have several. In rev-vdW-DF2 the change between 92 like pairs was off by 14 kJ/mol (81% of its mean size), with the right sign in 40 of the 53 changes of 10 kJ/mol or more.", "On 29, the kelvins at which a measured pressure is reached were off by 8%, 12%, 8% and 12%, in that order of methods, and the pressures by a mean 1.0, 1.6, 1.0 and 1.7 powers of ten. For the 16 metal-organics, hypothetical packings included, log10 of the calculated pressure over the measured one averaged +1.2, +1.9, +0.1 and +2.4, and 9 M(acac)3's entropies of sublimation were 12 to 20% too high, which r²SCAN+rVV10's high enthalpies offset.", "Hypothetical packings were off by 24% in 25 enthalpies and 15% in 6 temperatures, in rev-vdW-DF2. The worst temperature, ZrBr4's, was off by -44%.", "A second DFT program, our DFT code, repeated 44 early crystals' static energies on the same structures. It differed by a mean 1.5% in r²SCAN+rVV10, but was always lower in rev-vdW-DF2: by 4 to 7% for compounds with carbon, and by up to 18% for halides.", "In small crystals, 680 eV (six tested) or finer grids (five) moved the static energies by 0.6% at most. Another 3 Å on the least vacuum and the mesh's least repeat (eleven) moved them by up to 0.3%, or 2% in SbI3. A larger cell for the vibrations moved six crystals' entropies by up to 1.6%, and their lowest optical modes by up to 7%, but in 39 whose first cell had forces of over 0.04 eV/Å it moved the entropy by up to 6%, and in 17 of those a low mode by 10 to 58%. ", "For a random 30 early molecules of over 35 atoms, a longer search of the gas's shapes, from another seed, gained at most 0.6 kJ/mol (0.3% of the static energy). "], "spin": {"net_unpaired_electrons": "0", "about": "No other spin of the crystal's own molecule was calculated."}, "sublimation": [{"change": "Pb(C11H21Si2)2, crystal → Pb(C11H21Si2)2, gas", "static_energy_kJ_per_mol": {"rev-vdW-DF2": 149.7, "r²SCAN-D4": 132.7, "r²SCAN+rVV10": 147.6, "PBE0-D4": 135.1, "range": "17.0 kJ/mol, 12% of their mean size"}, "enthalpy_at_298_K_kJ_per_mol_guessed_as_2RT_less": {"rev-vdW-DF2": 144.8, "r²SCAN-D4": 127.7, "r²SCAN+rVV10": 142.7, "PBE0-D4": 130.1, "range": "17.1 kJ/mol, 13% of their mean size"}}], "parts_of_the_first_static_energy_kJ_per_mol": {"parting_the_rigid_molecules_in_rev-vdW-DF2": 154.9, "their_relaxing_in_the_gas_in_rev-vdW-DF2": -5.1, "the_D4_term_of_r²SCAN-D4": 95.0, "the_D4_term_of_PBE0-D4": 151.8}, "in_rev-vdW-DF2": {"mean_bonds_Å": {"measured": {"Pb–C": 2.757}, "relaxed_crystal": {"Pb–C": 2.781}, "gas": {"Pb–C": 2.786}}, "crystal": {"density_g_per_cm3": 1.44, "short_contacts_between_molecules_Å": {"C···H": 2.6, "H···H": 2.26, "C···C": 3.41}, "space_group": "P2_1/c", "hall_symbol": "-P 2ybc", "cell_Å_and_degrees": [10.853, 20.998, 16.278, 90.0, 128.852, 90.0], "fractional_sites": "Pb 0.6049 0.7896 0.8074; Si 0.4079 0.6292 0.8274; Si 0.6576 0.8712 0.0574; Si 0.9116 0.8868 0.7956; Si 0.2447 0.9050 0.6214; C 0.2069 0.6498 0.7857; C 0.4894 0.5573 0.9153; C 0.3888 0.6135 0.7055; C 0.7624 0.9347 0.0403; C 0.7702 0.8564 0.2026; C 0.4510 0.8982 0.9971; C 0.0177 0.8098 0.8171; C 0.9387 0.9444 0.7192; C 0.9929 0.9228 0.9266; C 0.1567 0.8381 0.6470; C 0.2964 0.9748 0.7105; C 0.0952 0.9291 0.4791; C 0.7138 0.6973 0.9652; C 0.7747 0.7561 0.0191; C 0.6078 0.8217 0.6408; C 0.4476 0.8258 0.5984; C 0.5061 0.7575 0.9229; C 0.5852 0.9041 0.7226; C 0.5455 0.6972 0.9043; C 0.6458 0.7948 0.9938; C 0.6964 0.8701 0.7192; C 0.4304 0.8773 0.6485; H 0.1586 0.6933 0.7370; H 0.2123 0.6575 0.8549; H 0.1224 0.6107 0.7389; H 0.4145 0.5148 0.8755; H 0.4990 0.5669 0.9857; H 0.6089 0.5452 0.9428; H 0.3287 0.6535 0.6493; H 0.3186 0.5702 0.6641; H 0.5052 0.6072 0.7248; H 0.8813 0.9190 0.0708; H 0.7768 0.9784 0.0831; H 0.6963 0.9473 0.9565; H 0.7087 0.8206 0.2148; H 0.7820 0.9004 0.2439; H 0.8900 0.8382 0.2397; H 0.3919 0.8636 0.0133; H 0.3767 0.9042 0.9109; H 0.4543 0.9442 0.0312; H 0.9667 0.7857 0.7417; H 0.0093 0.7767 0.8661; H 0.1442 0.8183 0.8575; H 0.8826 0.9258 0.6394; H 0.0650 0.9528 0.7590; H 0.8834 0.9908 0.7100; H 0.1183 0.9359 0.9714; H 0.9849 0.8890 0.9751; H 0.9280 0.9663 0.9170; H 0.0448 0.8523 0.6296; H 0.2378 0.8222 0.7299; H 0.1319 0.7966 0.5969; H 0.1921 0.9918 0.7010; H 0.3409 0.0148 0.6917; H 0.3892 0.9627 0.7944; H 0.9825 0.9433 0.4608; H 0.0699 0.8891 0.4267; H 0.1375 0.9692 0.4590; H 0.7841 0.6582 0.9695; H 0.8996 0.7694 0.0729; H 0.6557 0.7877 0.6168; H 0.3522 0.7951 0.5364; H 0.3870 0.7718 0.8913; H 0.6134 0.9451 0.7731"}, "gas": {"Pb(C11H21Si2)2": {"search": "The learned potential OrbMol-v2 relaxed 32 shaken starts, with any groups turned, and no other isomer tried. DFT relaxed the shape that it has in the crystal's start, and the potential's lowest. The second ended lower, by 1.1 kJ/mol.", "ligand_atoms_at_bonding_distance": "Pb has 10 C", "dipole_D": 0.41, "structure_Å": "Pb -0.465 -0.066 0.441; Si 2.032 -2.351 2.617; Si -0.218 -2.455 -2.822; Si -3.072 2.540 -1.300; Si 2.653 2.476 0.069; C 3.735 -1.960 1.916; C 2.069 -4.018 3.490; C 1.525 -1.029 3.864; C 0.408 -0.822 -3.528; C -2.003 -2.746 -3.340; C 0.871 -3.845 -3.479; C -4.507 2.869 -0.129; C -2.929 3.926 -2.565; C -3.376 0.918 -2.216; C 3.110 4.193 -0.557; C 3.452 2.192 1.750; C 3.265 1.197 -1.173; C -0.585 -2.764 1.289; C -1.132 -2.776 -0.014; C -1.347 2.553 1.106; C 0.026 2.502 1.441; C 1.077 -2.218 -0.181; C -0.159 2.329 -0.831; C 0.803 -2.418 1.210; C -0.109 -2.433 -0.956; C -1.488 2.446 -0.313; C 0.795 2.366 0.238; H 4.482 -1.886 2.723; H 3.746 -1.005 1.367; H 4.068 -2.750 1.224; H 2.779 -4.013 4.334; H 2.370 -4.819 2.797; H 1.076 -4.279 3.888; H 1.508 -0.025 3.408; H 2.221 -0.997 4.719; H 0.517 -1.231 4.262; H -0.211 0.027 -3.194; H 0.397 -0.835 -4.630; H 1.444 -0.625 -3.207; H -2.090 -2.765 -4.439; H -2.672 -1.956 -2.966; H -2.373 -3.712 -2.961; H 0.543 -4.820 -3.086; H 1.920 -3.699 -3.175; H 0.841 -3.892 -4.579; H -4.372 3.817 0.416; H -4.612 2.064 0.616; H -5.457 2.934 -0.684; H -2.758 4.895 -2.071; H -3.844 4.010 -3.175; H -2.085 3.749 -3.250; H -4.292 0.970 -2.828; H -3.492 0.077 -1.512; H -2.539 0.678 -2.892; H 4.200 4.301 -0.675; H 2.763 4.971 0.141; H 2.642 4.391 -1.534; H 4.550 2.253 1.674; H 3.202 1.204 2.165; H 3.128 2.954 2.477; H 4.354 1.279 -1.322; H 2.782 1.337 -2.154; H 3.047 0.171 -0.837; H -1.129 -2.998 2.205; H -2.164 -3.022 -0.267; H -2.167 2.666 1.816; H 0.437 2.581 2.448; H 2.060 -1.984 -0.594; H 0.097 2.266 -1.891"}}}, "run_times": ["r²SCAN single point on a molecule, to choose its spin, in VASP (69 atoms): 77 s on 32 vCPUs (Intel Xeon).", "rev-vdW-DF2 relaxation of a crystal and its cell in VASP (276 atoms): 2,230 s on 32 vCPUs (AMD EPYC).", "single points on a crystal, up to r²SCAN+rVV10, in VASP (276 atoms): 1,626 s on 32 vCPUs (AMD EPYC).", "single points on a crystal, up to PBE0, in VASP (276 atoms): 11,353 s on 32 vCPUs (AMD EPYC).", "rev-vdW-DF2 single point on a molecule in its crystal's shape, in VASP (69 atoms): 183 s on 32 vCPUs (Intel Xeon).", "a search of a molecule's shapes, with the learned potential OrbMol-v2 (69 atoms): 293 s on 8 vCPUs (AMD EPYC).", "rev-vdW-DF2 relaxation of a molecule in VASP, 2 runs (69 atoms): 613 to 2,114 s each on 32 vCPUs (AMD EPYC).", "single points on a molecule, up to r²SCAN+rVV10, in VASP (69 atoms): 743 s on 32 vCPUs (Intel Xeon).", "single points on a molecule, up to PBE0, in VASP (69 atoms): 1,183 s on 32 vCPUs (AMD EPYC)."]}